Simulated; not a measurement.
{"formula": "AgAlO2", "space_group": "Pna2_1", "property": "point defect", "of": {"defect": "C on O's site", "site": ["O", "4a", 0.1217, 0.1735, 0.4355]}, "method": {"name": "DD-RSH-CAM supercell at one k-point, with the atoms held where r²SCAN left them after a search in PBEsol, and corrected for its size", "program": "VASP 6.6.1, with our DFT code for the band gap and the permittivities, and pydefect 0.10.1 for the correction", "known_error": "Four deep acceptors' levels were 0.4 to 1.2 eV deeper than measured."}, "notes": ["Only the nearest neighbours are listed, so longer bonds may be left out.", "The remaining notes are on the crystal's structure and ground state.", "A real form can lie above another if it is made at high pressure or temperature. DFT can also misrank two forms, as r²SCAN puts rutile above anatase, and hcp Co above bcc.", "r²SCAN puts Cu's and Ag's filled d levels too high, so such a compound's gap is typically 0.8 to 1.5 eV too narrow, and can close."], "caution": "Some of these results are doubtful; see the notes after them.", "values": {"host_band_gap_eV": 3.89, "stable_charges": [2, 1, 0, -1], "transition_levels": [{"charges": "+2/+1", "above_valence_band_eV": 0.36, "below_conduction_band_eV": 3.54}, {"charges": "+1/0", "above_valence_band_eV": 2.11, "below_conduction_band_eV": 1.79}, {"charges": "0/-1", "above_valence_band_eV": 2.86, "below_conduction_band_eV": 1.03}]}, "structure": {"cell": {"a": 5.395, "b": 6.97, "c": 5.417}, "sites": [["Ag", "4a", 0.053, 0.135, 0], ["Al", "4a", 0.0643, 0.6245, -0.0002], ["O", "4a", 0.0313, 0.5682, 0.3145], ["O", "4a", 0.1217, 0.1735, 0.4355]], "relaxed_in": "r²SCAN", "starting_structure": "a measured one from the Crystallography Open Database"}, "ground_state": {"method": "r²SCAN", "program": "our DFT code", "energy_above_hull_meV_per_atom": 83, "magnetic_order": "none"}, "notes_on_the_results": {"notes": ["Charges from +2 to −2 were calculated, in a supercell of 64 atoms whose images lie 10.3 Å apart. There, at one mean-value k-point, away from Γ, VASP relaxed 15 defect structures with PBEsol, and then, with r²SCAN, the best at each charge that the defect held. A relaxation stops, often at its first step in the second functional, once it is predicted to gain under 4 meV more in the first or 8 meV in the second, and that gain is counted. One that runs out of steps may have up to 50 meV left. The size correction (after Kumagai and Oba) uses a static permittivity of 7.6 to 9.8 by axis. Of two sites it is on the one that is lowest at a charge of −2, by 0.11 eV in PBEsol. Its other charges were started only there, and on another site its levels may differ.", "VASP then ran DD-RSH-CAM on five of the defect's structures and on the perfect cell, with the atoms held. Those are the states that were stable in r²SCAN or might become so, and the hybrid hasn't tested any other charge. The valence-band top is the perfect cell's highest level, moved by r²SCAN's step from its k-point to the true top, and the gap of 3.9 eV is DD-RSH-CAM's by our DFT code. DD-RSH-CAM's share of exact exchange falls from 100% at short range to 26% at long range, which is the inverse of the crystal's electronic permittivity, and is half way between at 0.3 Å.", "As the Fermi level rises through the gap, the defect's charge goes from +2 to +1, then 0, then −1. (+2/+1) lies 0.36 eV above the valence-band top and 3.54 eV below the conduction-band bottom. (+1/0) lies 2.11 eV above the valence-band top and 1.79 eV below the conduction-band bottom. (0/−1) lies 2.86 eV above the valence-band top and 1.03 eV below the conduction-band bottom.", "Counting from the valence-band top, the study from r²SCAN's energies, in HSE06's gap of 2.4 eV, has (+2/+1) at 0.40 eV; (+1/0) at 1.42 eV; (0/−1) at 2.18 eV. That puts (+2/+1) 1.99 eV, (+1/0) 0.97 eV and (0/−1) 0.21 eV below HSE06's conduction-band bottom.", "At a charge of −1, with one unpaired electron and 40% of the atoms' spin on one C, it has 2 Al at 1.93 Å and 3 Ag at 2.09 to 2.45 Å, where O had 2 Al at 1.76 Å and 2 Ag at 2.37 to 2.40 Å, and lies 0.3 Å off the site. At a charge of 0, it has 2 Al at 1.95 Å and 3 Ag at 2.08 to 2.40 Å, where O had 2 Al at 1.76 Å and 2 Ag at 2.37 to 2.40 Å, and lies 0.3 Å off the site. At a charge of +1, with one unpaired electron and 71% of the atoms' spin on one C and one Ag, it has 2 Al at 1.99 Å and 3 Ag at 2.10 to 2.33 Å, where O had 2 Al at 1.76 Å and 2 Ag at 2.37 to 2.40 Å, and lies 0.3 Å off the site. At a charge of +2, it has 2 Al at 2.03 Å and 3 Ag at 2.07 to 2.29 Å, where O had 2 Al at 1.76 Å and 2 Ag at 2.37 to 2.40 Å, and lies 0.4 Å off the site.", "At a charge of +2, DD-RSH-CAM leaves a force of 1.3 eV/Å, net of any in the perfect cell, on an atom, so that state might gain up to some tenths of an eV by relaxing.", "In the study in r²SCAN, the last hole at a charge of +2 is bound hardly more deeply, if at all, than one that traps itself in the perfect crystal, which gains 0.63 eV with its self-interaction avoided. So it may belong or pass to the host, and that charge may not be stable. In our tests on nine oxides of Zn, Cd or main-group metals, DD-RSH-CAM's gap was always wider than the measured one, by 0.7 eV on average. So this gap may be too wide, and levels may lie nearer one edge or both than is given.", "The remaining notes are on the crystal's structure and ground state.", "The crystal lies 83 meV per atom above another structure of this formula, a measured one (COD 1509232) in space group P6_3/mmc."]}, "run_times": {"this_property": ["Our DFT code, r²SCAN DFPT permittivity and Born charges with their ground state (16 atoms, 96 k-points, further k-points of its own for the field's response): 37 s on 16 vCPUs (AMD EPYC).", "Our DFT code, RPA@r²SCAN dielectric matrix at one q-point with its ground state (16 atoms, 2 k-points, 850 empty bands, 150 eV screening cutoff): 13 s on 16 vCPUs (AMD EPYC).", "Our DFT code, DD-RSH-CAM single point (16 atoms, 90 k-points): 1.7 min on 16 vCPUs (AMD EPYC).", "Our DFT code, r²SCAN single point (16 atoms, 54 k-points): 9 s on 4 vCPUs (AMD EPYC).", "Our DFT code, HSE06 single point (16 atoms, 90 k-points): 58 s on 16 vCPUs (AMD EPYC).", "Our DFT code, r²SCAN single point with band energies (16 atoms, 108 k-points, bands at 4 k-points): 19 s on 4 vCPUs (AMD EPYC).", "Our DFT code, r²SCAN DFPT Γ-point phonons, permittivity and Born charges with their ground state (16 atoms, 96 k-points, further k-points of its own for the field's response): 84 s on 16 vCPUs (AMD EPYC).", "pydefect, finite-size charge corrections, 19 runs: 2 to 3 s each on 4 vCPUs, summing to 52 s.", "Its runs, timed or not, include those on the perfect crystal, and the semilocal search for the defect's structures."]}}